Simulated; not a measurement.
{"step": "CH3N* → CH3* + N*", "face": "C54-TiSi₂(131)", "about": "Part of a network of reactions for the thermal atomic layer deposition of TiSi2 on itself. The slab was cut from the crystal at rev-vdW-DF2's lattice (a = 4.805, b = 8.267, c = 8.541 Å), and is 7.5 Å thick, with its lowest 50% of atoms held and Si and Ti outermost. In rev-vdW-DF2 its surface energy is 10% above that of the lowest face that was tried, (111), at chemical potentials midway between those of the film's equilibria with its two neighbouring solids. In rev-vdW-DF2's tests of this slab with Cl, CO and an adatom, a finer k-mesh than the energies' moved an energy of adsorption by up to 0.01 eV (0.8%), a wider cell (where the site was the same) by 0.008 eV (0.5%), and more held layers by 0.01 eV (0.7%), where the percentages are of those energies' mean size. By rev-vdW-DF2's static energies this ending would take up more Si even at the film's Si-poor limit, so a lone fragment here binds to a face that would probably be partly covered. The film is taken to be this form of the crystal, though it may grow in another, or be amorphous.", "method": "Plane-wave PAW DFT in our DFT code. rev-vdW-DF2 made the structures and vibrations, from starts that learned potentials proposed, and r²SCAN+rVV10, optB88-vdW and RPBE are single points on those structures. optB88-vdW is close kin to rev-vdW-DF2, so their agreement shows little, and RPBE has no dispersion, so it binds large fragments too weakly. A star marks what is adsorbed. Each fragment is alone in its cell on a clean face, where a film that grows is crowded and rough. Energies are electronic, with no zero-point energy unless they say so. The slab is Ti24Si48, with its lowest 36 atoms held, in a cell of 1.11 nm² by 22.5 Å, with a dipole correction. Its k-mesh is 2×2 shifted for structures and 3×3 shifted for energies, which are extrapolated from a Gaussian smearing of 0.2 eV. Each energy had a search for lower electronic states. rev-vdW-DF2's also tested for a magnet, and the other methods have spin only where it found one. Wavenumbers are with the slab held still, so by the reduced mass the stretch of a bond to one of its atoms is too low, by up to about half where that atom is much the lighter. Reactants and products are each at their lowest found, and apart, from runs that aren't among those timed here. Atoms count as bonded within 1.22 times the sum of their covalent radii plus 0.1 Å, and hollows of different stacking aren't told apart.", "search": "The learned potential PET-MAD began 18 scans and 40 guesses with the bonds half made, and refined the lowest, which it also tried at 24 other places. Another learned potential climbed from 32 copies of the lowest tops. DFT tried 3 of the lowest paths, and a lower one may exist. Moves between sites and conformers are taken to be faster than the step. One calculator jumped between all these structures, which is the likely cause of any warning on its trajectory's energy.", "known_errors": ["Against 15 barriers of small molecules on Ru, Rh, Ir and NiAl, derived from measurements (three are those of functionals that match molecular beams, one of them RPBE), the mean absolute error was 0.41 eV (46% of the mean size) in rev-vdW-DF2, 0.50 (55%) in r²SCAN+rVV10, 0.35 (39%) in optB88-vdW and 0.16 (18%) in RPBE. On average rev-vdW-DF2 put the 7 from the gas 0.56 eV (77%) too low, the 5 splittings on the surface 0.29 eV (31%) too low and the 3 recombinations 0.28 eV (22%) too high. In rev-vdW-DF2, 29 differences between them of over 0.2 eV (0.87 on average) were 58% off, and 86% had the right sign. So rev-vdW-DF2 missed our pass mark (0.2 eV and 25%, with differences under 50% off and 85% right in sign). RPBE met it. Trends between faces are barely tested. No measured case had a halogen, a precursor or a large ligand, or was on Mo or a silicide.", "A random 162 steps were searched again on PET-MAD alone, about three times as hard and from another seed. In rev-vdW-DF2 its top was over 0.1 eV lower (about 14% of a typical barrier) in 24, and that much higher in 11. Only 10 of the lower ones were converged saddles that lead to the products, and those were at most 0.5 eV lower.", "As a test of the program alone, VASP made r²SCAN+rVV10 single points on the same structures for 1099 steps of smaller fragments without spin. Its barriers differed from our DFT code's by a mean 0.004 eV (0.6% of their mean size), and by at most 0.03."], "outcome": "The top is a saddle that was converged on DFT's forces, with a negative curvature along its mode. DFT relaxations from its two sides gave the structures before and after it. Those could stop at 0.05 eV/Å, so either may be a shelf and no true minimum.", "top_above_the_reactants_eV": {"rev-vdW-DF2": 1.54, "r²SCAN+rVV10": 1.65, "optB88-vdW": 1.5, "RPBE": 1.64, "range": "0.15 eV, 9% of their mean size (0.15 eV without RPBE)"}, "reaction_energy_eV": {"rev-vdW-DF2": -0.24, "r²SCAN+rVV10": -0.32, "optB88-vdW": -0.28, "RPBE": -0.16, "range": "0.16 eV, 64% of their mean size (0.08 eV without RPBE)", "signs": "agree"}, "rates": {"about": "By transition-state theory, at kT/h over the highest in free energy of the top and the two sides, with no tunnelling, diffusion or count of equivalent paths. Where two fragments meet, a constant is per site, and is to be multiplied by both coverages. The adsorbate's atoms vibrate harmonically on a rigid slab, with imaginary modes and those under 50 cm⁻¹ raised to that, which understates the entropy of what is loosely bound.", "°C": [200, 300, 400], "forward": {"rev-vdW-DF2_zero_point_change_to_the_top_eV": -0.14, "rev-vdW-DF2_prefactor_over_the_top_at_300_°C_per_s": "1.2e+13", "log10_rate_constant_per_s": {"rev-vdW-DF2": [-1.9, 0.8, 2.7], "r²SCAN+rVV10": [-3.1, -0.2, 1.9], "optB88-vdW": [-1.5, 1.1, 3.0], "RPBE": [-3.0, -0.1, 2.0], "range": [1.6, 1.3, 1.1], "range_without_RPBE": [1.6, 1.3, 1.1]}}, "backward": {"rev-vdW-DF2_zero_point_change_to_the_top_eV": -0.07, "rev-vdW-DF2_prefactor_over_the_top_at_300_°C_per_s": "3.4e+13", "log10_rate_constant_per_s": {"rev-vdW-DF2": [-4.7, -1.4, 0.9], "r²SCAN+rVV10": [-6.9, -3.2, -0.7], "optB88-vdW": [-4.8, -1.5, 0.8], "RPBE": [-5.0, -1.7, 0.6], "range": [2.2, 1.8, 1.6], "range_without_RPBE": [2.2, 1.8, 1.6]}}}, "in_rev-vdW-DF2": {"apart": {"CH3N*": "N to 1 Si and 2 Ti", "CH3*": "C to 1 Si", "N*": "N to 1 Si and 2 Ti"}, "along_the_path": {"before": {"eV_against_the_top_on_the_structures_mesh": -1.49, "parting_C1–N5_Å": 1.45, "bonded": "C to 1 Ti; N to 1 Si and 2 Ti"}, "top": {"eV_against_the_top_on_the_structures_mesh": 0.0, "parting_C1–N5_Å": 2.06, "bonded": "C to 1 Ti; N to 1 Si and 2 Ti"}, "after": {"eV_against_the_top_on_the_structures_mesh": -1.26, "parting_C1–N5_Å": 3.11, "bonded": "C to 1 Ti; N to 1 Si and 2 Ti"}}, "at_the_top": {"bonds_to_the_slab_Å": {"C1–Ti(s)": [2.26], "N5–Si(s)": [1.73], "N5–Ti(s)": [1.97, 2.05]}, "own_bonds_Å": {"C1–H2": 1.1, "C1–H3": 1.11, "C1–H4": 1.09}, "bader_charge_e": -1.64, "bader_charges_e": {"C1": -0.19, "H2": 0.04, "H3": 0.02, "H4": 0.07, "N5": -1.58}, "work_function_eV": {"clean": 4.38, "with_it": 4.2}, "d_band_centre_of_the_bonded_atoms_when_clean_eV": 1.09, "largest_move_of_a_slab_atom_Å": 0.22, "wavenumbers_cm-1": "497i 111 132 154 305 385 458 638 684 1007 1322 1384 2865 3010 3130", "structure_Å": "C1 0.00 0.00 2.25; H2 -1.05 -0.33 2.32; H3 0.13 1.10 2.24; H4 0.65 -0.48 2.98; N5 0.97 -1.09 0.80; Ti(s) -0.27 0.34 0.04; Ti(s) 0.63 -2.48 -0.54; Si(s) 2.44 -0.61 0.03"}}, "run_times": ["a search for a fragment's poses with the learned potential PET-MAD (77 atoms): 193 s on 16 vCPUs (AMD EPYC).", "a search for a step's saddles with the learned potential PET-MAD (77 atoms): 893 s on 16 vCPUs (Intel Xeon).", "rev-vdW-DF2 search for a saddle and its ends in our DFT code, with the learned potential PET-MAD choosing the steps, 2 runs (77 atoms): 630 to 647 s each on 16 vCPUs (Intel Xeon).", "rev-vdW-DF2 relaxation of a slab in our DFT code (72 atoms): 31 s on 16 vCPUs (AMD EPYC).", "rev-vdW-DF2 single point on a slab in our DFT code, with a search for lower electronic states, 3 runs (72 to 77 atoms): 17 to 303 s each on 16 vCPUs (AMD EPYC, Intel Xeon).", "r²SCAN+rVV10 single point on a slab in our DFT code, with a search for lower electronic states, 2 runs (72 to 77 atoms): 96 to 97 s each on 16 vCPUs (AMD EPYC).", "optB88-vdW single point on a slab in our DFT code, with a search for lower electronic states, 2 runs (72 to 77 atoms): 41 to 124 s each on 16 vCPUs (AMD EPYC, Intel Xeon).", "RPBE single point on a slab in our DFT code, with a search for lower electronic states, 2 runs (72 to 77 atoms): 30 to 38 s each on 16 vCPUs (AMD EPYC, Intel Xeon).", "searches for saddles and their ends with a learned potential, and not DFT (77 atoms): 19 s on one shared H100.", "rev-vdW-DF2 force constants of an adsorbate by finite differences in our DFT code (77 atoms): 405 s on 16 vCPUs (Intel Xeon)."]}